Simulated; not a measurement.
{"material": "amorphous Ge₂₂S₆₅Se₁₃", "nominal_atomic_percent": {"Ge": 22.0, "S": 65.0, "Se": 13.0}, "how_its_cells_were_made": "A learned potential (a NEP) cooled 6 melts of about 100 atoms (starting temperature 1200 K) at 0.7 K/ps, under 0.3 GPa, and another, PET-MAD, annealed them. VASP, in r²SCAN+rVV10 without spin, then relaxed each glass's atoms and volume at 0 K. The melts were cooled under a load, which was chosen to bring six trial glasses near their measured densities. So fast a quench leaves more disorder than a real glass has, and the composition may really crystallise or unmix.", "cell": "Number 5 of 6. One cell's values scatter about the glass's.", "atoms_in_the_cell": {"Ge": 22, "S": 65, "Se": 13}, "structure": {"method": "A learned potential's quench, last relaxed in r²SCAN+rVV10 by our DFT code.", "cubic_cell_side_angstrom": 14.148, "positions_angstrom": {"Ge": [[7.62, 11.15, 11.83], [12.94, 9.27, 13.67], [10.85, 0.17, 8.37], [13.66, 7.01, 2.21], [6.86, 7.63, 6.45], [2.87, 10.71, 3.48], [10.32, 11.73, 10.93], [7.19, 6.65, 9.09], [5.68, 8.62, 11.65], [12.55, 6.48, 8.54], [13.08, 5.28, 5.45], [13.91, 0.92, 10.13], [9.8, 3.09, 13.39], [1.68, 13.86, 3.03], [12.37, 7.74, 11.23], [2.44, 13.43, 9.33], [0.37, 2.55, 3.91], [7.83, 0.29, 6.52], [2.68, 2.79, 10.42], [7.92, 10.17, 4.47], [5.48, 11.51, 2.16], [3.61, 5.7, 12.16]], "S": [[12.88, 12.6, 5.78], [9.83, 5.33, 13.72], [8.52, 8.02, 7.88], [7.55, 5.74, 5.46], [8.61, 11.26, 6.31], [12.91, 11.5, 13.5], [11.05, 8.38, 12.91], [5.65, 5.08, 4.93], [0.17, 8.32, 12.2], [5.87, 11.84, 10.63], [6.04, 9.1, 5.01], [10.76, 1.03, 1.67], [3.26, 2.48, 12.59], [0.98, 11.74, 2.91], [6.22, 6.32, 0.17], [2.45, 10.28, 8.14], [2.35, 9.06, 4.89], [13.24, 9.13, 1.69], [11.87, 10.88, 5.88], [0.55, 6.56, 7.86], [8.87, 0.27, 4.53], [9.82, 8.95, 4.21], [7.09, 6.94, 11.28], [3.54, 12.03, 7.99], [11.99, 2.49, 13.33], [1.74, 3.37, 13.63], [13.95, 0.83, 2.61], [5.13, 4.76, 13.54], [2.09, 5.7, 3.72], [1.73, 6.76, 2.0], [11.4, 5.48, 6.93], [12.97, 7.21, 4.33], [11.68, 0.57, 14.06], [10.8, 5.3, 1.37], [10.56, 12.18, 8.74], [5.44, 12.91, 0.39], [2.53, 0.51, 4.98], [7.06, 0.26, 3.5], [7.04, 12.37, 6.98], [5.29, 7.11, 7.95], [5.94, 1.49, 6.25], [5.58, 9.96, 9.82], [0.72, 0.22, 12.06], [5.69, 4.79, 2.95], [7.66, 11.12, 2.46], [8.99, 1.85, 0.97], [0.92, 1.51, 5.82], [6.62, 9.8, 13.32], [2.72, 0.49, 1.16], [11.71, 1.3, 10.1], [12.85, 5.36, 0.94], [9.02, 9.94, 10.61], [12.56, 3.57, 4.14], [0.52, 3.02, 9.97], [0.71, 4.84, 6.74], [8.91, 1.28, 8.19], [12.13, 5.62, 10.58], [1.47, 5.25, 12.77], [6.22, 1.96, 4.23], [9.03, 12.76, 12.46], [0.39, 13.73, 8.5], [4.75, 0.48, 1.28], [4.03, 9.84, 1.76], [3.64, 7.93, 12.24], [11.08, 10.52, 3.91]], "Se": [[3.88, 1.17, 9.17], [6.91, 3.49, 10.71], [4.47, 12.37, 4.12], [2.37, 3.6, 3.12], [11.63, 0.3, 6.13], [12.64, 11.64, 11.33], [7.86, 4.41, 8.75], [5.25, 6.82, 2.07], [3.74, 4.86, 9.91], [8.55, 2.1, 11.6], [12.18, 8.76, 9.1], [1.96, 12.62, 11.52], [1.13, 10.14, 6.39]]}}, "density": {"method": "The volume that VASP's r²SCAN+rVV10 gave after the learned potential's quench.", "known_error": "It was about 4% under the measured density in 32 chalcogenide glasses and films.", "g_per_cm3": 2.76}, "thermal_conductivity": {"method": "Calculated by the harmonic theory of Allen and Feldman, in r²SCAN+rVV10 without spin, by our plane-wave PAW DFT code. That relaxed the cell's atoms again at its volume, to 0.003 eV/Å, and found its force constants by perturbation theory, at 300 eV and Γ. They were interpolated to 4×4×4 wavevectors, with the long-ranged forces of the Born charges. A mode's diffusivity sums its couplings to the others by the heat flux, and we gave that sum's delta function a Gaussian's standard deviation of 0.6 meV, which is four spacings of the lower half of the modes. The modes have Bose–Einstein statistics, and the structure is frozen at every temperature. Anharmonicity, the long free paths of sound waves, any electrons' heat and a film's interfaces are left out.", "known_error": "It usually reads low, and it failed its check on changes. For about 35 chalcogenide glasses and films at room temperature, it gave a median of about 0.75 of the measured value, and 0.6 to 1.15 for eight in ten. Most bulk selenides read about 0.7, as did Ge₂Sb₂Te₅, the best-measured film, while one laboratory's films and two Te-rich glasses mostly read high. It followed the changes among bulk Ge–Ga–Se glasses, but among like tellurides it did worse than assuming none. Other temperatures are unchecked, and many such glasses soften or crystallise below 600 K.", "cautions": ["Some of these results are doubtful; see the notes after them."], "at_300_k_w_per_m_k": 0.16, "along_x_y_and_z_at_300_k_w_per_m_k": [0.138, 0.179, 0.163], "by_temperature_w_per_m_k": {"100 K": 0.136, "150 K": 0.148, "200 K": 0.154, "250 K": 0.158, "300 K": 0.16, "400 K": 0.162, "500 K": 0.164, "600 K": 0.164}, "notes_on_the_results": {"cautions": ["In this cell, some interpolated modes away from Γ are imaginary, and are left out."]}}, "dielectric_response": {"method": "Perturbation theory in r²SCAN+rVV10 by our DFT code, on one shifted k-point, with the ions' part from the harmonic modes at Γ. One soft mode can dominate that part in a cell.", "known_error": "These weren't checked against measurements, and defect levels in a quenched cell's gap can inflate them. In 99 chalcogenide cells the electronic constant was a median 6% above that of a method in VASP, and the static one 9%.", "electronic_dielectric_constant": 4.71, "static_dielectric_constant": 5.88, "mean_born_charges_e": {"Ge": 2.38, "S": -0.72, "Se": -0.43}}, "run_times": ["r²SCAN+rVV10 relaxation, perturbation theory with a field and Allen–Feldman sums in our DFT code (100 atoms): 599 s on 16 vCPUs (AMD EPYC)."]}